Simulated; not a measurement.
{"step": "SiH3CH3* → SiH2CH3* + H*", "covered_by": "tmm*, 2 in the cell, or 2.1 a nm²", "abbreviations": {"tmm": "trimethylenemethane, C4H6"}, "face": "CsCl-type RuSi(110)", "about": "Part of a network of reactions for the thermal atomic layer deposition of RuSi on itself. The slab was cut from the crystal at rev-vdW-DF2's lattice (a = 2.931 Å), and is 6.3 Å thick, with its lowest 50% of atoms held and Ru and Si outermost. In rev-vdW-DF2 it had the lowest surface energy of 8 endings of 5 low-index faces that aren't polar, each in its smallest cell, at chemical potentials midway between those of the film's equilibria with its two neighbouring solids. In rev-vdW-DF2's tests of this slab with Cl, CO and an adatom, a finer k-mesh than the energies' moved an energy of adsorption by up to 0.03 eV (1.5%), a wider cell (where the site was the same) by 0.02 eV (1.1%), and more held layers by 0.04 eV (2.2%), where the percentages are of those energies' mean size. The film is taken to be this form of the crystal, though it may grow in another, or be amorphous.", "method": "Plane-wave PAW DFT in our DFT code. rev-vdW-DF2 made the structures and vibrations, from starts that learned potentials proposed, and r²SCAN+rVV10, optB88-vdW and RPBE are single points on those structures. optB88-vdW is close kin to rev-vdW-DF2, so their agreement shows little. RPBE has no dispersion, so it binds large fragments too weakly, to the slab and to each other. A star marks what is adsorbed. Energies are electronic, with no zero-point energy unless they say so. PET-MAD ran with D3 dispersion. The slab is Ru32Si32, with its lowest 32 atoms held, in a cell of 0.97 nm² by 22.5 Å, with a dipole correction. Its k-mesh is 2×2 shifted for structures and 3×3 for energies, which are extrapolated from a Gaussian smearing of 0.2 eV. Each energy had a search for lower electronic states. rev-vdW-DF2's also tested for a magnet, and the other methods have spin only where it found one. In a bond or a structure the slab's atoms are marked (s) and the layer's (l), and z is from the slab's highest atom under the layer alone. Atoms count as bonded within 1.22 times the sum of their covalent radii plus 0.1 Å, and hollows of different stacking aren't told apart. Wavenumbers are with the slab held still, so by the reduced mass the stretch of a bond to one of its atoms is too low, by up to about half where that atom is much the lighter. The layer is held still too, so the stretch of a heavy atom's bond to one of its light atoms can be several times too low. The layer's copies are spectators, and whatever the equation names is added to them. Every structure has that same count, which stay whole on the slab but are arranged anew, and its energy is taken against the layer alone, as its own search arranged it, which needn't be the lowest way. What is added can squeeze the spectators into the rest of a small cell, which can cost more than on a wide face at this coverage. Only a metal atom that is added, bare or in a complex, may bond to spectators, and not if one of its ligands is their like. Any other bond to one counts as another species, and so as another step. Whether such a layer would form, or last at a process's temperature, isn't tested here. Each reactant and product is at its lowest found, in a cell of its own with the whole layer. But SiH3CH3* was sought by landing the free molecule, so a lower form may lie behind a barrier. A path may pass through such a form, and the values still count from the given one.", "the_layer_alone_in_rev-vdW-DF2": {"copies_by_their_bonds": {"C to 1 Ru (×2); C to 1 Si": 2}}, "search": "The learned potential PET-MAD began 18 scans and 40 guesses with the bonds half made, tried tops in 32 further arrangements of the spectators, and refined the lowest. DFT tried 3 of its lowest paths, and a lower one may exist. Moves between sites, of the spectators too, are taken to be faster than the step.", "known_errors": ["Against 15 barriers of small molecules on Ru, Rh, Ir and NiAl, derived from measurements (three are those of functionals that match molecular beams, one of them RPBE), the mean absolute error was 0.41 eV (46% of the mean size) in rev-vdW-DF2, 0.50 (55%) in r²SCAN+rVV10, 0.35 (39%) in optB88-vdW and 0.16 (18%) in RPBE. On average rev-vdW-DF2 put the 7 from the gas 0.56 eV (77%) too low, the 5 splittings on the surface 0.29 eV (31%) too low and the 3 recombinations 0.28 eV (22%) too high. In rev-vdW-DF2, 29 differences between them of over 0.2 eV (0.87 on average) were 58% off, and 86% had the right sign. So rev-vdW-DF2 missed our pass mark (0.2 eV and 25%, with differences under 50% off and 85% right in sign). RPBE met it. Trends between faces are barely tested. No measured case had a halogen, a precursor or a large ligand, or was on Mo or a silicide.", "That check is of clean faces. Among spectators only two values were checked, water's binding among O on Ru and CO's barrier to burning among O on Rh (with 0.44 of a layer, against the measured 0.5), and the mean absolute error was 0.18 eV (20% of the mean size) in rev-vdW-DF2, 0.33 (37%) in r²SCAN+rVV10, 0.18 (21%) in optB88-vdW and 0.27 (30%) in RPBE. These are too few for a pass.", "A lower arrangement may exist. A fragment that is no step's reactant has seldom had such a start.", "Of 161 random states and tops on covered faces, a search twice as long from another seed found one lower by over 0.1 eV for 29 (18%), by 1.12 eV at most, and only a higher one for 25. It found one for 1 of the 2 that had none.", "In 14 random cases with no spin in the narrower cells, VASP's r²SCAN+rVV10 gave the saddles' heights over their two ends within 0.008 eV of this program's on average (1.0% of their mean size), and 0.04 eV at worst."], "outcome": "The top is a saddle that was converged on DFT's forces, with a negative curvature along its mode. DFT relaxations from its two sides gave the structures before and after it. Those could stop at 0.05 eV/Å, so either may be a shelf and no true minimum.", "top_above_the_reactants_eV": {"covered": {"rev-vdW-DF2": 0.44, "r²SCAN+rVV10": 0.53, "optB88-vdW": 0.39, "RPBE": 0.61, "range": "0.22 eV, 45% of their mean size (0.14 eV without RPBE)"}, "clean": {"rev-vdW-DF2": 0.36, "r²SCAN+rVV10": 0.45, "optB88-vdW": 0.36, "RPBE": 0.4}}, "top_above_the_free_molecule_eV": {"covered": {"rev-vdW-DF2": -1.09, "r²SCAN+rVV10": -1.18, "optB88-vdW": -0.98, "RPBE": -0.01, "range": "1.17 eV, 144% of their mean size (0.20 eV without RPBE)", "signs": "too near zero to tell"}, "clean": {"rev-vdW-DF2": -1.29, "r²SCAN+rVV10": -1.41, "optB88-vdW": -1.11, "RPBE": -0.48}}, "top_above_the_products_eV": {"covered": {"rev-vdW-DF2": 0.59, "r²SCAN+rVV10": 0.69, "optB88-vdW": 0.54, "RPBE": 0.72, "range": "0.18 eV, 28% of their mean size (0.15 eV without RPBE)"}, "clean": {"rev-vdW-DF2": 0.34, "r²SCAN+rVV10": 0.38, "optB88-vdW": 0.37, "RPBE": 0.36}}, "reaction_energy_eV": {"covered": {"rev-vdW-DF2": -0.14, "r²SCAN+rVV10": -0.16, "optB88-vdW": -0.15, "RPBE": -0.11, "range": "0.05 eV, 36% of their mean size (0.02 eV without RPBE)", "signs": "agree"}, "clean": {"rev-vdW-DF2": 0.02, "r²SCAN+rVV10": 0.06, "optB88-vdW": -0.01, "RPBE": 0.04}}, "rise_of_the_top_from_the_clean_face_eV": {"rev-vdW-DF2": 0.2, "r²SCAN+rVV10": 0.23, "optB88-vdW": 0.12, "RPBE": 0.47, "range": "0.35 eV, 137% of their mean size (0.11 eV without RPBE)", "signs": "agree"}, "entrance": "PET-MAD pressed the molecule through the layer onto the slab and lifted it off in several ways, and DFT relaxed only the highest point of the lowest one or two, with the height of its centre held and springs that keep its bonds from stretching far, which can raise it. A point whose layer then moved by over 0.8 Å is passed over, so the easiest way in may be lower. It lay 3.6 Å from the slab, and at -0.25 eV against the free molecule in rev-vdW-DF2. So no clear barrier over the gas was seen, but the potential may hide one further in. The layer moved by up to 0.5 Å in that relaxation, so a point further in may lie higher.", "rates": {"about": "By transition-state theory, at kT/h over the highest in free energy of the top and the two sides, with no tunnelling, diffusion or count of equivalent paths. Where two fragments meet, a constant is per site, and is to be multiplied by both coverages. The adsorbate's atoms vibrate harmonically on a rigid slab, with imaginary modes and those under 50 cm⁻¹ raised to that, which understates the entropy of what is loosely bound. They leave out the layer's own vibrations and the entropy of its arrangements.", "°C": [200, 300, 400], "forward": {"rev-vdW-DF2_zero_point_change_to_the_top_eV": -0.05, "rev-vdW-DF2_prefactor_over_the_top_at_300_°C_per_s": "7.8e+12", "log10_rate_constant_per_s": {"rev-vdW-DF2": [8.6, 9.4, 9.9], "r²SCAN+rVV10": [7.7, 8.6, 9.3], "optB88-vdW": [9.2, 9.9, 10.3], "RPBE": [6.9, 8.0, 8.7], "range": [2.3, 1.9, 1.6], "range_without_RPBE": [1.5, 1.3, 1.0]}}, "backward": {"rev-vdW-DF2_zero_point_change_to_the_top_eV": -0.03, "rev-vdW-DF2_prefactor_over_the_top_at_300_°C_per_s": "5.1e+12", "log10_rate_constant_per_s": {"rev-vdW-DF2": [6.8, 7.8, 8.6], "r²SCAN+rVV10": [5.6, 6.9, 7.8], "optB88-vdW": [7.2, 8.2, 8.9], "RPBE": [5.3, 6.6, 7.6], "range": [1.9, 1.6, 1.3], "range_without_RPBE": [1.6, 1.3, 1.1]}}, "from_the_gas": {"about": "Of an ideal gas that is trapped at every collision, and then either leaves or takes this step, on 15 sites a nm². It assumes a free way to where the path begins, which may be a ready hole in the layer, so the real chance may be orders of magnitude lower.", "collisions_per_site_and_s_at_10_Pa": [12000.0, 11000.0, 10000.0], "log10_chance_per_collision_if_the_way_in_is_free": {"rev-vdW-DF2": [0.0, 0.0, 0.0], "r²SCAN+rVV10": [0.0, 0.0, 0.0], "optB88-vdW": [0.0, 0.0, 0.0], "RPBE": [-3.6, -3.6, -3.5], "range": [3.6, 3.6, 3.5], "range_without_RPBE": [0.0, 0.0, 0.0]}}}, "in_rev-vdW-DF2": {"apart": {"SiH3CH3*": "Si to 2 Ru and 1 Si; H to 1 Ru (×2)", "SiH2CH3*": "Si to 2 Ru and 1 Si; H to 1 Ru", "H*": "H to 1 Ru"}, "along_the_path": {"before": {"eV_against_the_top_on_the_structures_mesh": -0.26, "parting_Si5–H8_Å": 1.87, "bonded": "Si to 2 Ru and 1 Si; H to 1 Ru (×2)"}, "top": {"eV_against_the_top_on_the_structures_mesh": 0.0, "parting_Si5–H8_Å": 3.09, "bonded": "Si to 2 Ru and 1 Si; H to 1 Ru (×2)"}, "after": {"eV_against_the_top_on_the_structures_mesh": -0.4, "parting_Si5–H8_Å": 4.29, "bonded": "Si to 2 Ru and 1 Si; H to 1 Ru (×2)"}}, "at_the_top": {"bonds_to_the_slab_Å": {"Si5–Ru(s)": [2.38, 2.62], "Si5–Si(s)": [2.85], "H6–Ru(s)": [1.74], "H8–Ru(s)": [1.75]}, "own_bonds_Å": {"C1–H2": 1.1, "C1–H3": 1.1, "C1–H4": 1.1, "C1–Si5": 1.9, "Si5–H6": 1.68, "Si5–H7": 1.51}, "bader_charge_e": -0.07, "bader_charges_e": {"C1": -0.68, "H2": 0.01, "H3": 0.02, "H4": 0.01, "Si5": 1.9, "H6": -0.48, "H7": -0.66, "H8": -0.17}, "work_function_eV": {"the_layer_alone": 4.26, "with_it": 4.13}, "wavenumbers_cm-1": "331i 110 129 168 218 231 262 290 540 663 673 724 738 899 1216 1263 1358 1403 1404 1549 2058 2939 3003 3052", "to_the_nearest_spectators_Å": ["H2–H(l) 2.07", "Si5–H(l) 3.02"], "structure_Å": "C1 0.00 0.00 3.25; H2 0.74 -0.78 3.04; H3 0.54 0.87 3.67; H4 -0.70 -0.37 4.02; Si5 -0.98 0.56 1.73; H6 -1.75 -0.89 1.42; H7 -2.17 1.21 2.38; H8 0.97 2.79 0.86; Si(s) -2.61 1.53 -0.40; Ru(s) -1.71 -0.92 -0.31; Ru(s) -0.08 1.46 -0.29; Ru(s) 1.64 3.84 -0.37; H(l) 1.56 -2.55 2.35; H(l) -3.61 -0.61 2.62"}}, "doubts": ["Some of these results are doubtful; see the notes after them."], "notes_on_the_results": {"doubts": ["On PET-MAD 11 of 56 starts of SiH3CH3* broke up, so it may split where it reaches the slab, as most of those starts put it in a ready hole in the layer. Its state is only the lowest that stayed whole.", "On PET-MAD 20 of 40 starts of SiH3CH3* on the clean face broke up, so it may split as it lands. Its state is only the lowest that stayed whole."]}, "run_times": ["a search for a fragment's layers with the learned potential PET-MAD (124 atoms): 1,858 s on 16 vCPUs (AMD EPYC).", "anneals by molecular dynamics, and relaxations with a learned potential, and not DFT (84 atoms): 142 s on one shared H100.", "relaxations with a learned potential, and not DFT (84 atoms): 1 s on one shared H100.", "rev-vdW-DF2 relaxation of a slab in our DFT code, 5 runs (84 atoms): 88 to 186 s each on 16 vCPUs (AMD EPYC, Intel Xeon).", "rev-vdW-DF2 single point on a slab in our DFT code, with a search for lower electronic states, 4 runs (84 to 92 atoms): 29 to 556 s each on 16 vCPUs (AMD EPYC, Intel Xeon).", "a search for a fragment's poses with the learned potential PET-MAD (72 atoms): 350 s on 16 vCPUs (AMD EPYC).", "a search for a step's saddles with the learned potential PET-MAD, 2 runs (72 to 92 atoms): 666 to 879 s each on 16 vCPUs (AMD EPYC, Intel Xeon).", "a search for a fragment's poses among spectators with the learned potential PET-MAD (92 atoms): 565 s on 16 vCPUs (AMD EPYC).", "rev-vdW-DF2 search for a saddle and its ends in our DFT code, with the learned potential PET-MAD choosing the steps (92 atoms): 461 s on 16 vCPUs (AMD EPYC).", "r²SCAN+rVV10 single point on a slab in our DFT code, with a search for lower electronic states, 2 runs (84 to 92 atoms): 74 to 286 s each on 16 vCPUs (AMD EPYC, Intel Xeon).", "optB88-vdW single point on a slab in our DFT code, with a search for lower electronic states, 2 runs (84 to 92 atoms): 29 to 34 s each on 16 vCPUs (AMD EPYC).", "RPBE single point on a slab in our DFT code, with a search for lower electronic states, 2 runs (84 to 92 atoms): 23 to 47 s each on 16 vCPUs (AMD EPYC, Intel Xeon).", "rev-vdW-DF2 force constants of an adsorbate by finite differences in our DFT code, 2 runs (92 atoms): 264 to 415 s each on 16 vCPUs (AMD EPYC, Intel Xeon)."]}